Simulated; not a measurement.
{"step": "CH3CO* → CH2CO* + H*", "face": "Mo(110)", "about": "Part of a network of reactions for the thermal atomic layer deposition of Mo on itself. The slab was cut from the crystal at rev-vdW-DF2's lattice (a = 3.149 Å), and is 6.7 Å thick, with its lowest 50% of atoms held. In rev-vdW-DF2's tests of this slab with Cl, CO and an adatom, a finer k-mesh than the energies' moved an energy of adsorption by up to 0.03 eV (1.5%), a wider cell (where the site was the same) by 0.02 eV (0.8%), and more held layers by 0.02 eV (0.9%), where the percentages are of those energies' mean size. ", "method": "Plane-wave PAW DFT in our DFT code. rev-vdW-DF2 made the structures and vibrations, from starts that learned potentials proposed, and r²SCAN+rVV10, optB88-vdW and RPBE are single points on those structures. optB88-vdW is close kin to rev-vdW-DF2, so their agreement shows little, and RPBE has no dispersion, so it binds large fragments too weakly. A star marks what is adsorbed. Each fragment is alone in its cell on a clean face, where a film that grows is crowded and rough. Energies are electronic, with no zero-point energy unless they say so. The slab is Mo64, with its lowest 32 atoms held, in a cell of 1.12 nm² by 22.5 Å, with a dipole correction. Its k-mesh is 2×2 shifted for structures and 3×3 for energies, which are extrapolated from a Gaussian smearing of 0.2 eV. Each energy had a search for lower electronic states. rev-vdW-DF2's also tested for a magnet, and the other methods have spin only where it found one. Wavenumbers are with the slab held still, so by the reduced mass the stretch of a bond to one of its atoms is too low, by up to about half where that atom is much the lighter. Reactants and products are each at their lowest found, and apart, from runs that aren't among those timed here. Atoms count as bonded within 1.22 times the sum of their covalent radii plus 0.1 Å, and hollows of different stacking aren't told apart.", "search": "The learned potential PET-MAD began 18 scans and 40 guesses with the bonds half made, and refined the lowest, which it also tried at 24 other places. Another learned potential climbed from 32 copies of the lowest tops. DFT tried 3 of the lowest paths, and a lower one may exist. Moves between sites and conformers are taken to be faster than the step. One calculator jumped between all these structures, which is the likely cause of any warning on its trajectory's energy.", "known_errors": ["Against 15 barriers of small molecules on Ru, Rh, Ir and NiAl, derived from measurements (three are those of functionals that match molecular beams, one of them RPBE), the mean absolute error was 0.41 eV (46% of the mean size) in rev-vdW-DF2, 0.50 (55%) in r²SCAN+rVV10, 0.35 (39%) in optB88-vdW and 0.16 (18%) in RPBE. On average rev-vdW-DF2 put the 7 from the gas 0.56 eV (77%) too low, the 5 splittings on the surface 0.29 eV (31%) too low and the 3 recombinations 0.28 eV (22%) too high. In rev-vdW-DF2, 29 differences between them of over 0.2 eV (0.87 on average) were 58% off, and 86% had the right sign. So rev-vdW-DF2 missed our pass mark (0.2 eV and 25%, with differences under 50% off and 85% right in sign). RPBE met it. Trends between faces are barely tested. No measured case had a halogen, a precursor or a large ligand, or was on Mo or a silicide.", "A random 162 steps were searched again on PET-MAD alone, about three times as hard and from another seed. In rev-vdW-DF2 its top was over 0.1 eV lower (about 14% of a typical barrier) in 24, and that much higher in 11. Only 10 of the lower ones were converged saddles that lead to the products, and those were at most 0.5 eV lower.", "As a test of the program alone, VASP made r²SCAN+rVV10 single points on the same structures for 1099 steps of smaller fragments without spin. Its barriers differed from our DFT code's by a mean 0.004 eV (0.6% of their mean size), and by at most 0.03."], "outcome": "The top is a saddle that was converged on DFT's forces, with a negative curvature along its mode. DFT relaxations from its two sides gave the structures before and after it. Those could stop at 0.05 eV/Å, so either may be a shelf and no true minimum.", "top_above_the_reactants_eV": {"rev-vdW-DF2": 0.42, "r²SCAN+rVV10": 0.43, "optB88-vdW": 0.48, "RPBE": 0.52, "range": "0.10 eV, 22% of their mean size (0.06 eV without RPBE)"}, "reaction_energy_eV": {"rev-vdW-DF2": -0.22, "r²SCAN+rVV10": -0.27, "optB88-vdW": -0.2, "RPBE": -0.11, "range": "0.16 eV, 80% of their mean size (0.07 eV without RPBE)", "signs": "agree"}, "rates": {"about": "By transition-state theory, at kT/h over the highest in free energy of the top and the two sides, with no tunnelling, diffusion or count of equivalent paths. Where two fragments meet, a constant is per site, and is to be multiplied by both coverages. The adsorbate's atoms vibrate harmonically on a rigid slab, with imaginary modes and those under 50 cm⁻¹ raised to that, which understates the entropy of what is loosely bound.", "°C": [200, 300, 400], "forward": {"rev-vdW-DF2_zero_point_change_to_the_top_eV": -0.13, "rev-vdW-DF2_prefactor_over_the_top_at_300_°C_per_s": "1.6e+12", "log10_rate_constant_per_s": {"rev-vdW-DF2": [9.1, 9.6, 10.0], "r²SCAN+rVV10": [9.0, 9.6, 10.0], "optB88-vdW": [8.4, 9.1, 9.6], "RPBE": [8.0, 8.8, 9.3], "range": [1.1, 0.8, 0.7], "range_without_RPBE": [0.7, 0.5, 0.4]}}, "backward": {"rev-vdW-DF2_zero_point_change_to_the_top_eV": -0.01, "rev-vdW-DF2_prefactor_over_the_top_at_300_°C_per_s": "7.5e+12", "log10_rate_constant_per_s": {"rev-vdW-DF2": [6.1, 7.3, 8.2], "r²SCAN+rVV10": [5.5, 6.8, 7.7], "optB88-vdW": [5.7, 7.0, 7.9], "RPBE": [6.2, 7.4, 8.2], "range": [0.7, 0.6, 0.5], "range_without_RPBE": [0.6, 0.5, 0.5]}}}, "in_rev-vdW-DF2": {"apart": {"CH3CO*": "C to 3 Mo; O to 2 Mo", "CH2CO*": "C to 1 Mo; C to 3 Mo; O to 2 Mo", "H*": "H to 3 Mo"}, "along_the_path": {"before": {"eV_against_the_top_on_the_structures_mesh": -0.41, "parting_C1–H3_Å": 1.1, "bonded": "C to 3 Mo; O to 2 Mo"}, "top": {"eV_against_the_top_on_the_structures_mesh": 0.0, "parting_C1–H3_Å": 1.55, "bonded": "C to 1 Mo; H to 1 Mo; C to 3 Mo; O to 2 Mo"}, "after": {"eV_against_the_top_on_the_structures_mesh": -0.66, "parting_C1–H3_Å": 2.78, "bonded": "C to 1 Mo; H to 3 Mo; C to 3 Mo; O to 2 Mo"}}, "at_the_top": {"bonds_to_the_slab_Å": {"C1–Mo(s)": [2.39], "H3–Mo(s)": [1.83], "C5–Mo(s)": [2.11, 2.3, 2.54], "O6–Mo(s)": [2.07, 2.24]}, "own_bonds_Å": {"C1–H2": 1.09, "C1–H4": 1.1, "C1–C5": 1.45, "C5–O6": 1.42}, "bader_charge_e": -1.27, "bader_charges_e": {"C1": -0.12, "H2": 0.06, "H3": -0.16, "H4": 0.06, "C5": -0.05, "O6": -1.05}, "work_function_eV": {"clean": 4.84, "with_it": 4.6}, "d_band_centre_of_the_bonded_atoms_when_clean_eV": -0.21, "largest_move_of_a_slab_atom_Å": 0.13, "wavenumbers_cm-1": "992i 176 210 263 356 397 433 474 556 793 901 1048 1075 1162 1388 1642 2981 3077", "structure_Å": "C1 0.00 0.00 2.41; H2 -0.11 -0.98 2.88; H3 1.37 -0.26 1.74; H4 0.42 0.76 3.08; C5 -1.08 0.44 1.56; O6 -1.49 1.80 1.64; Mo(s) 0.54 -0.30 0.11; Mo(s) -2.22 -0.47 0.03; Mo(s) -0.28 2.30 0.03; Mo(s) -3.06 2.24 0.10"}}, "run_times": ["a search for a fragment's poses with the learned potential PET-MAD (70 atoms): 268 s on 16 vCPUs (AMD EPYC).", "a search for a step's saddles with the learned potential PET-MAD (70 atoms): 473 s on 16 vCPUs (AMD EPYC).", "rev-vdW-DF2 search for a saddle and its ends in our DFT code, with the learned potential PET-MAD choosing the steps (70 atoms): 1,034 s on 16 vCPUs (AMD EPYC).", "rev-vdW-DF2 relaxation of a slab in our DFT code (64 atoms): 29 s on 16 vCPUs (AMD EPYC).", "rev-vdW-DF2 single point on a slab in our DFT code, with a search for lower electronic states, 3 runs (64 to 70 atoms): 19 to 379 s each on 16 vCPUs (AMD EPYC).", "r²SCAN+rVV10 single point on a slab in our DFT code, with a search for lower electronic states, 2 runs (64 to 70 atoms): 123 to 229 s each on 16 vCPUs (AMD EPYC).", "optB88-vdW single point on a slab in our DFT code, with a search for lower electronic states, 2 runs (64 to 70 atoms): 37 to 58 s each on 16 vCPUs (AMD EPYC).", "RPBE single point on a slab in our DFT code, with a search for lower electronic states, 2 runs (64 to 70 atoms): 32 to 44 s each on 16 vCPUs (AMD EPYC).", "searches for saddles and their ends with a learned potential, and not DFT (70 atoms): 5 s on one shared H100.", "rev-vdW-DF2 force constants of an adsorbate by finite differences in our DFT code (70 atoms): 672 s on 16 vCPUs (AMD EPYC)."]}